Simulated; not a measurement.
{"formula": "Ba4Bi3O10", "space_group": "I4/mmm", "property": "plasma frequency and Fermi velocity", "method": {"name": "r²SCAN", "program": "The DFT code and BoltzTraP2 26.3.1", "known_error": "In our tests on 28 metals, its plasma frequencies missed the measured ones by 13% in the median and were mostly too high, most of all in the magnets Fe and FeSn, at 1.7 and 2.6 times the measured."}, "notes": ["BoltzTraP2 interpolated the bands from 198 irreducible k-points. The sums over the Fermi surface are at 300 K, without spin–orbit coupling. The plasma frequency is Drude's, unscreened. All electrons are taken to have one mean free path λ, which isn't calculated. Correlations that make electrons heavier are left out."], "caution": "Some of these results are doubtful; see the notes after them.", "structure": {"cell": {"a": 4.373, "c": 30.909}, "sites": [["Ba", "4e", 0, 0, 0.296], ["Ba", "4e", 0, 0, 0.4306], ["Bi", "2a", 0, 0, 0], ["Bi", "4e", 0, 0, 0.1427], ["O", "4c", 0, 0.5, 0], ["O", "4e", 0, 0, 0.0706], ["O", "4e", 0, 0, 0.2138], ["O", "8g", 0, 0.5, 0.1414]], "relaxed_in": "r²SCAN", "starting_structure": "a calculated one from the Alexandria database"}, "values": {"plasma_frequency_eV": 3.0, "rms_fermi_velocity_1e5_m_per_s": 6.26, "resistivity_times_mean_free_path_1e-16_ohm_m2": 37.6, "lowest_plasma_frequency_eV": 0.11, "highest_plasma_frequency_eV": 3.67, "resistivity_times_mean_free_path_along_best_axis_1e-16_ohm_m2": 25.1, "resistivity_times_mean_free_path_along_worst_axis_1e-16_ohm_m2": null}, "ground_state": {"method": "r²SCAN", "program": "dft", "energy_above_hull_meV_per_atom": 22, "magnetic_order": "none"}, "notes_on_the_results": {"notes": ["The plasma frequency is 3.67 eV in the ab plane and 0.11 along c, with a root mean square of 3.00. On their own k-mesh, these sums have 0.15 states per eV and atom at the Fermi level.", "The resistivity times λ is 25.1 × 10⁻¹⁶ Ω m² in the ab plane and 20000 along c, with a harmonic mean of 37.6. A product of over 999 isn't given as a value, since it is only rough, and the k-mesh's noise can make it far too low.", "A plasma frequency under 0.2 eV may be mostly the k-mesh's noise.", "The remaining notes are on the crystal's structure and ground state.", "Another structure of this formula, one built by analogy with a form of Ba₄Sn₃O₁₀, in space group P-1, lies 22 meV per atom below the crystal.", "By the formula's charges, its Bi has a partly filled s shell, so in the real crystal those ions may split into two valences and open a gap. In our tests BaBiO₃, SrBiO₃ and BiO₂ were metals with one Bi site, but had gaps in lower forms with two."]}, "run_times": {"this_property": ["r²SCAN single point with band energies, 5 runs (17 atoms, 243 k-points): from 12 s (bands at 72 k-points) to 24 s (bands at 320 k-points) on 16 vCPUs (AMD EPYC), summing to 88 s.", "BoltzTraP2, band interpolation and Boltzmann transport, 3 runs (17 atoms, 3 bands): from 3 s (35 irreducible k-points) to 3 s (198 irreducible k-points) on 4 vCPUs (AMD EPYC), summing to 9 s.", "Together these used 24 vCPU-minutes."]}}